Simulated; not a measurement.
{"formula": "Ag3SbSe2S2", "space_group": "C2", "property": "orbital make-up of the electronic states", "method": {"name": "r²SCAN+rVV10, with Löwdin's projections of the states", "program": "our DFT code", "known_error": "In our tests on 61 crystals, our DFT code and VASP agreed within 0.05 eV on a centre and 1 point on a share nine times in ten, but another choice of orbitals often changes a share by 10 to 60% of itself, and typically moves a centre by 0.1 eV, or by 0.3 for an early metal's d and 0.7 for a metal's p."}, "notes": ["Our DFT code projects the states on free atoms' orbitals, made orthogonal by Löwdin's method, and our own script averages over energy, so counts and shares are approximate.", "A shell's centre is the mean energy of the middle 80% of its filled states, over all its element's atoms, and its marks are the means around their 10% and 90% points. Its count includes its share of the bonds, so a formally empty shell has one too.", "The shares of the highest filled and the lowest empty state are means over any states that are degenerate with them. Those within 0.3 eV can differ, since a flatter band nearby can outweigh that state.", "The rest of the states lies in shells that aren't named, such as most elements' outer s, or in no orbital, as between the atoms. Most metals' empty p shells aren't projected on, so their neighbours' counts and shares take in part of that weight.", "These states are calculated without spin–orbit coupling, which would split Sb 5p and Se 4p.", "The remaining notes are on the crystal's structure and ground state.", "r²SCAN+rVV10 puts Cu's and Ag's filled d levels too high, so such a compound's gap is typically 0.6 to 1.1 eV too narrow, and can close."], "caution": "The crystal's structure or ground state is in some doubt; see the notes after the results.", "values": {"filled_shells": {"Ag 4d": {"electrons_per_atom": 9.8, "centre_eV": -3.44, "lower_mark_eV": -4.6, "upper_mark_eV": -1.7}, "Sb 5s": {"electrons_per_atom": 1.5, "centre_eV": -10.75, "lower_mark_eV": -14.5, "upper_mark_eV": -6.6}, "Sb 5p": {"electrons_per_atom": 2.5, "centre_eV": null, "lower_mark_eV": null, "upper_mark_eV": -2.1}, "Se 4p": {"electrons_per_atom": 4.6, "centre_eV": -2.78, "lower_mark_eV": -5.4, "upper_mark_eV": -0.5}, "S 3p": {"electrons_per_atom": 4.7, "centre_eV": -3.24, "lower_mark_eV": -5.7, "upper_mark_eV": -0.7}}, "shares_within_0.3_eV_of_the_valence_band_top_percent": {"Se 4p": 42, "S 3p": 28, "Ag 4d": 25, "Sb 5p": 1, "the rest": 4}, "shares_within_0.3_eV_of_the_conduction_band_bottom_percent": {"Se 4p": 35, "S 3p": 17, "Sb 5s": 14, "Ag 4d": 7, "the rest": 27}, "shares_of_the_highest_filled_state_percent": {"Se 4p": 36, "S 3p": 36, "Ag 4d": 25, "the rest": 2}, "shares_of_the_lowest_empty_state_percent": {"Se 4p": 36, "Sb 5s": 13, "S 3p": 10, "Ag 4d": 8, "the rest": 33}}, "structure": {"cell": {"a": 12.639, "b": 5.698, "c": 6.149, "beta": 118.61}, "sites": [["Ag", "2a", 0, 0, 0], ["Ag", "4c", 0.2191, 0.3434, 0.2694], ["Sb", "2b", 0, 0.4438, 0.5], ["Se", "4c", 0.1435, 0.169, 0.8354], ["S", "4c", 0.1099, 0.6717, 0.3511]], "relaxed_in": "r²SCAN+rVV10", "starting_structure": "a calculated one from the Open Quantum Materials Database"}, "ground_state": {"method": "r²SCAN+rVV10", "program": "our DFT code", "energy_above_hull_meV_per_atom": 42, "magnetic_order": "none"}, "notes_on_the_results": {"notes": ["Part of Sb 5p lies far down, among the s bands, which pull its lower mark down to −13.3 eV, and can pull its centre too, which comes out at −5.89 eV, so neither is given as a value.", "Energies are from the valence-band top, and states are counted down to −12 eV, or −17 for Sb 5s, Sb 5p, Se 4p and S 3p. A shell may have gaps between its marks, so its centre is a mean and needn't be a level. Weight in a distant band can pull a mark far out, and the centre too.", "The remaining notes are on the crystal's structure and ground state.", "The crystal's relaxation moved far from the starting structure."]}, "run_times": {"this_property": ["Our DFT code, r²SCAN+rVV10 single point with density of states (8 atoms, 6×6×6 k-mesh, 11×11×11 k-mesh for the density of states): 64 s on 16 vCPUs (AMD EPYC)."]}}